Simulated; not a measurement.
{"formula": "RbMg2Zn2P3", "space_group": "R-3m", "property": "Bader charges", "method": {"name": "r²SCAN, with Bader's analysis of the density", "program": "our DFT code", "known_error": "In our tests on over 100 crystals, our DFT code's and VASP's mean charges of an element differed by 0.01 e in the median, and by about 0.3 e at most, in perchlorates, where our DFT code's match a calculation with all the electrons."}, "notes": ["Sites are numbered by element in the order of the structure's list, and are given only where an element's atoms differ by 0.05 e or more.", "A Bader charge is not an oxidation state: in a salt it's usually smaller, and in an alloy it also counts how the atoms share the space.", "Our own script averages the atoms' charges, and gives any maximum of the density on a bond between two like atoms of a non-metal or metalloid to those atoms."], "values": {"mean_charges_e": {"Rb": 0.77, "Mg": 1.62, "Zn": 0.56, "P": -1.71}, "charges_of_unlike_sites_e": {"P1": -1.41, "P2": -1.86}, "mean_basin_volumes_Å3": {"Rb": 28.5, "Mg": 6.5, "Zn": 15.7, "P": 35.4}}, "structure": {"cell": {"a": 4.232, "c": 34.686}, "sites": [["Rb", "3a", 0, 0, 0], ["Mg", "6c", 0, 0, 0.4208], ["Zn", "6c", 0, 0, 0.1954], ["P", "3b", 0, 0, 0.5], ["P", "6c", 0, 0, 0.2624]], "relaxed_in": "r²SCAN", "starting_structure": "a calculated one, made by putting other elements into a structure from the Materials Project or the Crystallography Open Database and relaxing it with the learned potential PET-OMat"}, "ground_state": {"method": "r²SCAN", "program": "our DFT code", "energy_above_hull_meV_per_atom": 55, "magnetic_order": "none"}, "notes_on_the_results": {"notes": ["The remaining notes are on the crystal's structure and ground state.", "At its size, the gap in r²SCAN is typically 20 to 40% too narrow, by our tests, and can be under half the real one."]}, "run_times": {"this_property": ["Our DFT code, r²SCAN single point with Bader charges (8 atoms, 338 k-points): 33 s on 4 vCPUs (Intel Xeon)."]}}